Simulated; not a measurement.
{"series": "ZrO2 with 2n Lu on cation sites and n anion vacancies, in a cell of 32 formula units, stress-free", "what_changes": "the number n", "about": "These values are gathered from the members' own records, and the series may have further members that aren't given here. A pair of members is compared in the methods that have both. The methods disagree on it if two put it in opposite orders, each by more than any stated margin, and it's otherwise too close to tell if one is within that margin. Signs are counted likewise. A percentage is null where the mean size is within the margin. Agreement between methods doesn't show that they're right.", "quantities": [{"quantity": "the monoclinic (P2₁/c) phase's energy over the polar phase's, in meV per formula unit", "methods_and_checks": ["DFT, from structures that the learned potential PET-MAD proposed. Each semilocal functional has its own relaxations, and any other method is a single point on those of r²SCAN+rVV10. The nearest checks against measurements follow, for r²SCAN+rVV10. The tetragonal phase's energy over the monoclinic's at 0 K, against the heats of that change in hot HfO2 and ZrO2: 28% too high on 2 values (mark 30%); the change is 98% off. This missed our marks. Whether the dopants with which one lab found a high remanent polarisation (Y, La, Sr, Ba, Nd, Sm and Er) favour polar over monoclinic HfO2, at 6.25%, more than those with a low one (Al, Ga, In, Mg, Co and Ni): 42 of 42 pairs go the right way. This met our marks. The order within either group wasn't tested. Which way HfO2's phases move with more Y, Sr, Ba, Mg or Ce, against experiment: 5 of 6 go the right way. This met our marks. The wrong one is Mg's."], "members": [{"member": "n = 0 (Zr32O64)", "r²SCAN+rVV10": -34.2, "r²SCAN": -50.4, "PBEsol": -52.7, "LDA": -39.5, "HSE06": -62.7, "RPA@r²SCAN": -39.3}, {"member": "n = 1 (Zr30Lu2O63)", "r²SCAN+rVV10": -29.8, "r²SCAN": -45.3, "PBEsol": -47.1, "LDA": -34.4, "HSE06": -56.8}, {"member": "n = 2 (Zr28Lu4O62)", "r²SCAN": -35.8, "PBEsol": -38.2, "LDA": -24.0, "HSE06": -45.2}, {"member": "n = 3 (Zr26Lu6O61)", "note": "Its own record lists a doubt. The cell that is listed as the polar phase is strongly distorted, and lies 38% of the way to the tetragonal phase. The cell that is listed as the monoclinic phase is strongly distorted, and lies 33% of the way to the tetragonal phase.", "r²SCAN": -30.7, "PBEsol": -30.8, "LDA": -15.9, "HSE06": -40.3}]}, {"quantity": "the tetragonal (P4₂/nmc) phase's energy over the polar phase's, in meV per formula unit", "methods_and_checks": ["DFT, from structures that the learned potential PET-MAD proposed. Each semilocal functional has its own relaxations, and any other method is a single point on those of r²SCAN+rVV10. The nearest checks against measurements follow, for r²SCAN+rVV10. The tetragonal phase's energy over the monoclinic's at 0 K, against the heats of that change in hot HfO2 and ZrO2: 28% too high on 2 values (mark 30%); the change is 98% off. This missed our marks. Whether the dopants with which one lab found a high remanent polarisation (Y, La, Sr, Ba, Nd, Sm and Er) favour polar over monoclinic HfO2, at 6.25%, more than those with a low one (Al, Ga, In, Mg, Co and Ni): 42 of 42 pairs go the right way. This met our marks. The order within either group wasn't tested. Which way HfO2's phases move with more Y, Sr, Ba, Mg or Ce, against experiment: 5 of 6 go the right way. This met our marks. The wrong one is Mg's."], "members": [{"member": "n = 0 (Zr32O64)", "r²SCAN+rVV10": 26.8, "r²SCAN": 30.4, "PBEsol": 26.0, "LDA": 10.1, "HSE06": 31.7, "RPA@r²SCAN": 24.3}, {"member": "n = 1 (Zr30Lu2O63)", "r²SCAN+rVV10": 1.8, "r²SCAN": 8.5, "PBEsol": 2.6, "LDA": -17.1, "HSE06": 8.3}, {"member": "n = 2 (Zr28Lu4O62)", "r²SCAN": -24.9, "PBEsol": -30.9, "LDA": -51.7, "HSE06": -26.3}, {"member": "n = 3 (Zr26Lu6O61)", "note": "In r²SCAN+rVV10 the tetragonal cell is nearer to the cubic phase than to the tetragonal one. Its own record lists a doubt. The cell that is listed as the polar phase is strongly distorted, and lies 38% of the way to the tetragonal phase. Of the Hf and Zr that could have eight bonds in the tetragonal cell, fewer keep them in r²SCAN (55%) than in r²SCAN+rVV10 (80%). So that cell has distorted there, and part of the difference between the functionals is one of structure.", "PBEsol": -60.3, "LDA": -80.4, "HSE06": -56.9}]}, {"quantity": "the polar phase's gap, in eV", "methods_and_checks": ["DFT, from structures that the learned potential PET-MAD proposed. Each semilocal functional has its own relaxations, and any other method is a single point on those of r²SCAN+rVV10. The gap counts a defect's level. The nearest checks against measurements follow. The HSE06 gap, against a film of Hf0.5Zr0.5O2: 6% too high on 1 value (mark 10%). This met our marks."], "members": [{"member": "n = 0 (Zr32O64)", "r²SCAN+rVV10": 4.4, "r²SCAN": 4.4, "PBEsol": 3.87, "LDA": 3.9, "HSE06": 5.52, "G₀W₀@r²SCAN": 5.76}, {"member": "n = 1 (Zr30Lu2O63)", "r²SCAN+rVV10": 3.73, "r²SCAN": 3.81, "PBEsol": 3.34, "LDA": 3.3, "HSE06": 4.85}, {"member": "n = 2 (Zr28Lu4O62)", "r²SCAN+rVV10": 4.05, "r²SCAN": 4.08, "PBEsol": 3.58, "LDA": 3.59, "HSE06": 5.16}, {"member": "n = 3 (Zr26Lu6O61)", "note": "Its own record lists a doubt. The cell that is listed as the polar phase is strongly distorted, and lies 38% of the way to the tetragonal phase.", "r²SCAN+rVV10": 4.03, "r²SCAN": 4.05, "PBEsol": 3.56, "LDA": 3.56, "HSE06": 5.12}], "agreement": {"margin": 0.03, "all methods": {"on_each_member's_sign": {"agree": 4, "disagree": 0}, "on_each_pair's_order": {"agree": 5, "disagree": 0, "too_close_to_tell": 1}}, "r²SCAN against r²SCAN+rVV10": {"on_each_member's_sign": {"agree": 4, "disagree": 0}, "on_each_pair's_order": {"agree": 5, "disagree": 0, "too_close_to_tell": 1}, "mean_difference": 0.0325, "mean_absolute_difference_as_percent_of_the_mean_size": 0.8, "mean_absolute_difference_in_changes_between_members_as_percent_of_their_mean_size": 12.3}, "PBEsol against r²SCAN+rVV10": {"on_each_member's_sign": {"agree": 4, "disagree": 0}, "on_each_pair's_order": {"agree": 5, "disagree": 0, "too_close_to_tell": 1}, "mean_difference": -0.465, "mean_absolute_difference_as_percent_of_the_mean_size": 11.5, "mean_absolute_difference_in_changes_between_members_as_percent_of_their_mean_size": 20.7}, "LDA against r²SCAN+rVV10": {"on_each_member's_sign": {"agree": 4, "disagree": 0}, "on_each_pair's_order": {"agree": 5, "disagree": 0, "too_close_to_tell": 1}, "mean_difference": -0.465, "mean_absolute_difference_as_percent_of_the_mean_size": 11.5, "mean_absolute_difference_in_changes_between_members_as_percent_of_their_mean_size": 10.8}, "HSE06 against r²SCAN+rVV10": {"on_each_member's_sign": {"agree": 4, "disagree": 0}, "on_each_pair's_order": {"agree": 5, "disagree": 0, "too_close_to_tell": 1}, "mean_difference": 1.11, "mean_absolute_difference_as_percent_of_the_mean_size": 27.4, "mean_absolute_difference_in_changes_between_members_as_percent_of_their_mean_size": 4.9}}}, {"quantity": "the barrier to uniform reversal by the tetragonal structure, in meV per formula unit", "methods_and_checks": ["DFT, from structures that the learned potential PET-MAD proposed. Each semilocal functional has its own relaxations, and any other method is a single point on those of r²SCAN+rVV10. A barrier is its top over the starting state, so it leaves out the larger climb from any lower structure on the way. Barriers have no measured values. The nearest checks against measurements follow, for r²SCAN+rVV10. The steepest slope of a uniform reversal's energy against its polarisation, on the route where it's least, against the coercive fields along c of (111) HfO2 films with Ce, Y or Zr: 7.7 times as large on 5 values (mark 50%). This missed our marks. Films switch by nuclei and moving walls."], "members": [{"member": "n = 0 (Zr32O64)", "r²SCAN+rVV10": 42.2, "r²SCAN": 40.8, "PBEsol": 41.5, "LDA": 39.0, "HSE06": 41.1, "RPA@r²SCAN": 45.6}, {"member": "n = 1 (Zr30Lu2O63)", "r²SCAN+rVV10": 29.9, "r²SCAN": 30.1, "PBEsol": 29.9, "LDA": 25.7, "HSE06": 30.3}, {"member": "n = 2 (Zr28Lu4O62)", "note": "Its own record lists a doubt. In LDA, the reversed state of the route by the tetragonal structure distorted past our own limits for counting it as that phase, or changed its variant. In r²SCAN+rVV10 the band by the tetragonal structure passes through a structure 18 meV per formula unit below both polar states. The barrier that is given counts from the start, and the climb out of that structure is larger.", "r²SCAN+rVV10": 9.5, "r²SCAN": 10.9, "PBEsol": 11.2, "HSE06": 10.0}, {"member": "n = 3 (Zr26Lu6O61)", "note": "No value, as the reversed state distorted past our own limits for counting it as that phase, or changed its variant."}], "agreement": {"margin": 2.0, "all methods": {"on_each_member's_sign": {"agree": 3, "disagree": 0}, "on_each_pair's_order": {"agree": 3, "disagree": 0}}, "r²SCAN against r²SCAN+rVV10": {"on_each_member's_sign": {"agree": 3, "disagree": 0}, "on_each_pair's_order": {"agree": 3, "disagree": 0}, "mean_difference": 0.0667, "mean_absolute_difference_as_percent_of_the_mean_size": 3.7, "mean_absolute_difference_in_changes_between_members_as_percent_of_their_mean_size": 8.6}, "PBEsol against r²SCAN+rVV10": {"on_each_member's_sign": {"agree": 3, "disagree": 0}, "on_each_pair's_order": {"agree": 3, "disagree": 0}, "mean_difference": 0.333, "mean_absolute_difference_as_percent_of_the_mean_size": 2.9, "mean_absolute_difference_in_changes_between_members_as_percent_of_their_mean_size": 7.3}, "HSE06 against r²SCAN+rVV10": {"on_each_member's_sign": {"agree": 3, "disagree": 0}, "on_each_pair's_order": {"agree": 3, "disagree": 0}, "mean_difference": -0.0667, "mean_absolute_difference_as_percent_of_the_mean_size": 2.5, "mean_absolute_difference_in_changes_between_members_as_percent_of_their_mean_size": 4.9}, "LDA against r²SCAN+rVV10": {"on_each_member's_sign": {"agree": 2, "disagree": 0}, "on_each_pair's_order": {"agree": 1, "disagree": 0}, "mean_difference": -3.7, "mean_absolute_difference_as_percent_of_the_mean_size": 10.3, "mean_absolute_difference_in_changes_between_members_as_percent_of_their_mean_size": 8.1}}}, {"quantity": "the barrier to uniform reversal across the cation planes, in meV per formula unit", "methods_and_checks": ["DFT, from structures that the learned potential PET-MAD proposed. Each semilocal functional has its own relaxations, and any other method is a single point on those of r²SCAN+rVV10. A barrier is its top over the starting state, so it leaves out the larger climb from any lower structure on the way. Barriers have no measured values. The nearest checks against measurements follow, for r²SCAN+rVV10. The steepest slope of a uniform reversal's energy against its polarisation, on the route where it's least, against the coercive fields along c of (111) HfO2 films with Ce, Y or Zr: 7.7 times as large on 5 values (mark 50%). This missed our marks. Films switch by nuclei and moving walls."], "members": [{"member": "n = 0 (Zr32O64)", "r²SCAN+rVV10": 129.1, "r²SCAN": 142.4, "PBEsol": 134.8, "LDA": 130.7, "HSE06": 163.8, "RPA@r²SCAN": 144.0}, {"member": "n = 1 (Zr30Lu2O63)", "r²SCAN+rVV10": 136.0, "r²SCAN": 147.9, "PBEsol": 139.7, "LDA": 137.3, "HSE06": 168.3}, {"member": "n = 2 (Zr28Lu4O62)", "note": "No value, as the reversed state distorted past our own limits for counting it as that phase, or changed its variant."}, {"member": "n = 3 (Zr26Lu6O61)", "note": "No value, as the reversed state relaxed to a structure nearer to the cubic phase."}], "agreement": {"margin": 2.0, "all methods": {"on_each_member's_sign": {"agree": 2, "disagree": 0}, "on_each_pair's_order": {"agree": 1, "disagree": 0}}, "r²SCAN against r²SCAN+rVV10": {"on_each_member's_sign": {"agree": 2, "disagree": 0}, "on_each_pair's_order": {"agree": 1, "disagree": 0}, "mean_difference": 12.6, "mean_absolute_difference_as_percent_of_the_mean_size": 9.5, "mean_absolute_difference_in_changes_between_members_as_percent_of_their_mean_size": 20.3}, "PBEsol against r²SCAN+rVV10": {"on_each_member's_sign": {"agree": 2, "disagree": 0}, "on_each_pair's_order": {"agree": 1, "disagree": 0}, "mean_difference": 4.7, "mean_absolute_difference_as_percent_of_the_mean_size": 3.5, "mean_absolute_difference_in_changes_between_members_as_percent_of_their_mean_size": 29.0}, "LDA against r²SCAN+rVV10": {"on_each_member's_sign": {"agree": 2, "disagree": 0}, "on_each_pair's_order": {"agree": 1, "disagree": 0}, "mean_difference": 1.45, "mean_absolute_difference_as_percent_of_the_mean_size": 1.1, "mean_absolute_difference_in_changes_between_members_as_percent_of_their_mean_size": 4.3}, "HSE06 against r²SCAN+rVV10": {"on_each_member's_sign": {"agree": 2, "disagree": 0}, "on_each_pair's_order": {"agree": 1, "disagree": 0}, "mean_difference": 33.5, "mean_absolute_difference_as_percent_of_the_mean_size": 25.3, "mean_absolute_difference_in_changes_between_members_as_percent_of_their_mean_size": 34.8}}}, {"quantity": "the barrier on the lowest free path found, in meV per formula unit", "methods_and_checks": ["DFT, from structures that the learned potential PET-MAD proposed. Each semilocal functional has its own relaxations, and any other method is a single point on those of r²SCAN+rVV10. A barrier is its top over the starting state, so it leaves out the larger climb from any lower structure on the way. On a free path the rows of atoms needn't reverse in step, so its barrier depends on the cell's size. The main method is r²SCAN+rVV10. The other methods have only the saddle that is highest in the main one. Barriers have no measured values. The nearest checks against measurements follow, for r²SCAN+rVV10. The steepest slope of a uniform reversal's energy against its polarisation, on the route where it's least, against the coercive fields along c of (111) HfO2 films with Ce, Y or Zr: 7.7 times as large on 5 values (mark 50%). This missed our marks. Films switch by nuclei and moving walls."], "members": [{"member": "n = 0 (Zr32O64)", "note": "Its rows are in step at its top.", "r²SCAN+rVV10": 42.2, "r²SCAN": 40.8, "PBEsol": 41.6, "LDA": 38.3, "HSE06": 40.9}, {"member": "n = 1 (Zr30Lu2O63)", "r²SCAN+rVV10": 27.0, "r²SCAN": 27.5, "PBEsol": 26.9, "LDA": 21.8, "HSE06": 27.5}, {"member": "n = 2 (Zr28Lu4O62)", "note": "Not every route had a reversed state to search towards.", "r²SCAN+rVV10": 5.5, "r²SCAN": 6.5, "PBEsol": 6.3, "LDA": 2.6, "HSE06": 6.0}, {"member": "n = 3 (Zr26Lu6O61)", "note": "No value, for a reason that its own record gives."}], "agreement": {"margin": 2.0, "all methods": {"on_each_member's_sign": {"agree": 3, "disagree": 0}, "on_each_pair's_order": {"agree": 3, "disagree": 0}}, "r²SCAN against r²SCAN+rVV10": {"on_each_member's_sign": {"agree": 3, "disagree": 0}, "on_each_pair's_order": {"agree": 3, "disagree": 0}, "mean_difference": 0.0333, "mean_absolute_difference_as_percent_of_the_mean_size": 3.9, "mean_absolute_difference_in_changes_between_members_as_percent_of_their_mean_size": 6.5}, "PBEsol against r²SCAN+rVV10": {"on_each_member's_sign": {"agree": 3, "disagree": 0}, "on_each_pair's_order": {"agree": 3, "disagree": 0}, "mean_difference": 0.0333, "mean_absolute_difference_as_percent_of_the_mean_size": 2.0, "mean_absolute_difference_in_changes_between_members_as_percent_of_their_mean_size": 3.8}, "LDA against r²SCAN+rVV10": {"on_each_member's_sign": {"agree": 3, "disagree": 0}, "on_each_pair's_order": {"agree": 3, "disagree": 0}, "mean_difference": -4.0, "mean_absolute_difference_as_percent_of_the_mean_size": 16.1, "mean_absolute_difference_in_changes_between_members_as_percent_of_their_mean_size": 6.3}, "HSE06 against r²SCAN+rVV10": {"on_each_member's_sign": {"agree": 3, "disagree": 0}, "on_each_pair's_order": {"agree": 3, "disagree": 0}, "mean_difference": -0.1, "mean_absolute_difference_as_percent_of_the_mean_size": 3.1, "mean_absolute_difference_in_changes_between_members_as_percent_of_their_mean_size": 4.9}}}, {"quantity": "the polarisation that reverses by the tetragonal structure, in μC/cm²", "methods_and_checks": ["DFT, from structures that the learned potential PET-MAD proposed. Each semilocal functional has its own relaxations, and any other method is a single point on those of r²SCAN+rVV10. The nearest checks against measurements follow, for r²SCAN+rVV10. The polarisation by the tetragonal route, against spontaneous ones inferred from Y-doped HfO2 films: 12% off on 3 values (mark 20%). This met our marks. That polarisation, against √3 times the remanent one of (111) HfO2 films with Ce, Y or Zr: 2.1 times as large on 5 values (mark 20%); the changes are 46% off; 2 of 2 go the right way. This missed our marks. A remanent value counts only the part of a film that is polar and switches."], "members": [{"member": "n = 0 (Zr32O64)", "r²SCAN+rVV10": 53.7, "r²SCAN": 51.7, "PBEsol": 54.5, "LDA": 56.4}, {"member": "n = 1 (Zr30Lu2O63)", "r²SCAN+rVV10": 48.8, "r²SCAN": 47.1, "PBEsol": 49.6, "LDA": 51.2}, {"member": "n = 2 (Zr28Lu4O62)", "note": "Its own record lists a doubt. In LDA, the reversed state of the route by the tetragonal structure distorted past our own limits for counting it as that phase, or changed its variant.", "r²SCAN+rVV10": 36.9, "r²SCAN": 36.2, "PBEsol": 38.0}, {"member": "n = 3 (Zr26Lu6O61)", "note": "No value, as the reversed state distorted past our own limits for counting it as that phase, or changed its variant."}], "agreement": {"margin": 0.3, "all methods": {"on_each_member's_sign": {"agree": 3, "disagree": 0}, "on_each_pair's_order": {"agree": 3, "disagree": 0}}, "r²SCAN against r²SCAN+rVV10": {"on_each_member's_sign": {"agree": 3, "disagree": 0}, "on_each_pair's_order": {"agree": 3, "disagree": 0}, "mean_difference": -1.47, "mean_absolute_difference_as_percent_of_the_mean_size": 3.2, "mean_absolute_difference_in_changes_between_members_as_percent_of_their_mean_size": 7.7}, "PBEsol against r²SCAN+rVV10": {"on_each_member's_sign": {"agree": 3, "disagree": 0}, "on_each_pair's_order": {"agree": 3, "disagree": 0}, "mean_difference": 0.9, "mean_absolute_difference_as_percent_of_the_mean_size": 1.9, "mean_absolute_difference_in_changes_between_members_as_percent_of_their_mean_size": 1.8}, "LDA against r²SCAN+rVV10": {"on_each_member's_sign": {"agree": 2, "disagree": 0}, "on_each_pair's_order": {"agree": 1, "disagree": 0}, "mean_difference": 2.55, "mean_absolute_difference_as_percent_of_the_mean_size": 5.0, "mean_absolute_difference_in_changes_between_members_as_percent_of_their_mean_size": 6.1}}}, {"quantity": "the polarisation that reverses across the cation planes, in μC/cm²", "methods_and_checks": ["DFT, from structures that the learned potential PET-MAD proposed. Each semilocal functional has its own relaxations, and any other method is a single point on those of r²SCAN+rVV10. The nearest checks against measurements follow, for r²SCAN+rVV10. The polarisation by the tetragonal route, against spontaneous ones inferred from Y-doped HfO2 films: 12% off on 3 values (mark 20%). This met our marks. That polarisation, against √3 times the remanent one of (111) HfO2 films with Ce, Y or Zr: 2.1 times as large on 5 values (mark 20%); the changes are 46% off; 2 of 2 go the right way. This missed our marks. A remanent value counts only the part of a film that is polar and switches."], "members": [{"member": "n = 0 (Zr32O64)", "r²SCAN+rVV10": 66.5, "r²SCAN": 67.8, "PBEsol": 66.2, "LDA": 66.1}, {"member": "n = 1 (Zr30Lu2O63)", "r²SCAN+rVV10": 66.4, "r²SCAN": 67.6, "PBEsol": 66.2, "LDA": 66.4}, {"member": "n = 2 (Zr28Lu4O62)", "note": "No value, as the reversed state distorted past our own limits for counting it as that phase, or changed its variant."}, {"member": "n = 3 (Zr26Lu6O61)", "note": "No value, as the reversed state relaxed to a structure nearer to the cubic phase."}], "agreement": {"margin": 0.3, "all methods": {"on_each_member's_sign": {"agree": 2, "disagree": 0}, "on_each_pair's_order": {"agree": 0, "disagree": 0, "too_close_to_tell": 1}}, "r²SCAN against r²SCAN+rVV10": {"on_each_member's_sign": {"agree": 2, "disagree": 0}, "on_each_pair's_order": {"agree": 0, "disagree": 0, "too_close_to_tell": 1}, "mean_difference": 1.25, "mean_absolute_difference_as_percent_of_the_mean_size": 1.9, "mean_absolute_difference_in_changes_between_members_as_percent_of_their_mean_size": null}, "PBEsol against r²SCAN+rVV10": {"on_each_member's_sign": {"agree": 2, "disagree": 0}, "on_each_pair's_order": {"agree": 0, "disagree": 0, "too_close_to_tell": 1}, "mean_difference": -0.25, "mean_absolute_difference_as_percent_of_the_mean_size": 0.4, "mean_absolute_difference_in_changes_between_members_as_percent_of_their_mean_size": null}, "LDA against r²SCAN+rVV10": {"on_each_member's_sign": {"agree": 2, "disagree": 0}, "on_each_pair's_order": {"agree": 0, "disagree": 0, "too_close_to_tell": 1}, "mean_difference": -0.2, "mean_absolute_difference_as_percent_of_the_mean_size": 0.3, "mean_absolute_difference_in_changes_between_members_as_percent_of_their_mean_size": null}}}]}